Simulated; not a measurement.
{"material": "amorphous SiO₂/largely crystalline HfO₂ with an oxide layer of 75% Mo and 25% La", "family": "dipole layers between amorphous silica and largely crystalline hafnia", "design": {"dopant": "Mo", "codopant": "La", "share": 25}, "added_cations_1e14_per_cm2": {"La": 1.81, "Mo": 5.44}, "method": "Learned potentials made this structure. NEP89 quenched the two films, and PET-MAD relaxed them, and then, with every mass set to 25 u, melted the middle of the stack at 5000 K, held it at 3200 K for 4.5 ps, cooled it to 1400 K in 9 ps and then to 100 K, and relaxed it. r²SCAN at 500 eV (PAW, Γ point, dipole correction) then relaxed it for up to 12 steps, towards 0.12 eV/Å. Atoms tagged 0 stayed where the potentials put them, and those tagged 2 moved as one body. The undoped stacks' and crystalline oxides' values were calculated beforehand in the DFT code, with the same PAW files. A threshold shift is the vacuum step of a blank, which is the same stack with a layer of HfO₂, less this stack's.", "check_against_measurements": "This method missed its check: for six elements, differences between mean shifts were 0.32 V off, where 0.25 was allowed and predicting no change gives 0.44. That supports a large change's direction, and not its size. The other quantities are unchecked. No measured shift was compared for Mo.", "limits": "There is no silicon channel, gate metal or fixed charge, and the layer was put at the interface by hand. The potentials have no explicit long-range electrostatics. PET-MAD's energies favour large dipoles more than r²SCAN's do, so it probably exaggerates differences between layers. The slab's free faces can set its gap. The melt's height is fixed by an assumed volume for each oxide, which the added thickness mostly repeats.", "note": "This is one small glass. Its step scatters from glass to glass by 0.6 to 1.2 V, depending on the layer, so only the mean of many is a prediction. A state's shares are as the DFT code divides it among the atoms, and another division would give other shares.", "zero_of_the_shifts": "The blank only adds HfO₂ to HfO₂, which should shift nothing, yet its vacuum step lies 0.26 ± 0.05 V from that of the stack with no layer, for an unknown cause. So the zero of these shifts is unsure by about that much, and those from the blank were mostly more negative than the measured ones.", "threshold_shift_of_all_cells_V": {"mean": -0.326, "standard_error": 0.084, "cells": 125, "mean_from_the_stack_with_no_layer": -0.053}, "r2SCAN": {"vacuum_step_hafnia_less_silica_eV": -1.55, "slab_gap_eV": 2.77, "highest_filled_state_shares": {"O": 0.95, "Si": 0.0, "Hf": 0.05, "Mo": 0.0, "La": 0.0}, "lowest_empty_state_shares": {"O": 0.4, "Si": 0.0, "Hf": 0.05, "Mo": 0.55, "La": 0.0}, "threshold_shift_V": 0.552, "largest_force_left_eV_per_angstrom": 0.098, "dopants": {"La": {"effective_coordination_number": 5.14, "oxygen_bond_angstrom": 2.437, "share_of_its_oxygens_on_Si": 0.36, "share_of_its_oxygens_on_Hf": 0.27}, "Mo": {"effective_coordination_number": 3.9, "oxygen_bond_angstrom": 1.785, "share_of_its_oxygens_on_Si": 0.15, "share_of_its_oxygens_on_Hf": 0.5}}, "Si_O_Si_bridges": 45, "oxygens_on_one_Si": 7, "O_O_bonds": 0}, "structure_from_the_learned_potentials": {"cell_angstrom": [10.5, 10.5, 31.0], "elements": "O O Si Si Si Si O Si O O O Si O O O O O O O O Si Si Si Si O O O O O O O Si O O O O O O Si O Si O O O Si Si Si Si O O Si Si Si O O O Si O O O O O O Si Si Si O O O O O O Hf O O O Hf O Hf O O Hf Hf O Hf O O O O Hf O Hf Hf O O O O O O O O O O O O O O O O Hf O O Hf Hf O Hf O O O O Hf Hf Hf O Hf Hf Hf Hf O O O O O O Hf O O O O Hf Hf O O Hf O O Mo O O O O Mo O Mo O O O O Mo La O O O O La O O Mo O O Mo O O", "tags": "01000011111001110101001001000010001001101101101111101111101100010011000011211122222122212221112211222121211111121222211212121221121122211211212111111111111111111111111111111", "positions_angstrom": [[1.488, 1.186, 7.24], [3.51, 1.51, 10.051], [5.208, 3.607, 6.584], [2.001, 6.512, 8.805], [0.108, 1.765, 7.935], [2.524, 10.424, 7.014], [9.843, 5.561, 11.438], [7.766, 0.847, 14.678], [2.675, 3.233, 11.815], [3.545, 0.742, 12.552], [7.42, 6.343, 11.031], [10.142, 4.735, 8.234], [2.964, 9.984, 8.533], [9.684, 8.057, 10.305], [4.657, 9.779, 10.698], [7.605, 9.756, 14.343], [0.076, 7.246, 5.441], [6.423, 7.524, 13.276], [6.92, 10.474, 6.453], [5.214, 9.737, 13.516], [5.449, 0.636, 6.787], [6.545, 5.991, 6.726], [3.762, 4.49, 11.706], [3.738, 6.014, 6.449], [5.057, 3.62, 8.201], [6.793, 4.087, 10.274], [7.717, 6.801, 5.97], [5.443, 2.107, 6.107], [2.614, 6.814, 5.617], [1.752, 9.341, 6.082], [2.404, 7.179, 10.199], [5.653, 4.68, 9.264], [9.348, 0.839, 7.425], [1.266, 7.563, 7.809], [7.336, 8.925, 11.148], [9.539, 5.99, 7.414], [3.376, 6.123, 8.034], [3.325, 8.418, 12.401], [8.219, 4.906, 10.761], [9.103, 8.836, 6.556], [4.203, 9.778, 12.282], [0.232, 1.876, 9.505], [10.342, 3.314, 7.454], [7.04, 1.77, 13.415], [2.454, 7.221, 11.806], [9.23, 7.217, 6.37], [2.726, 1.608, 11.461], [6.285, 8.808, 14.29], [4.364, 4.94, 10.284], [9.048, 4.479, 9.41], [10.323, 1.344, 10.972], [4.172, 0.146, 9.412], [10.018, 7.167, 11.659], [2.927, 5.736, 12.338], [8.932, 7.621, 12.768], [0.955, 7.468, 12.301], [7.467, 7.584, 12.059], [7.96, 9.428, 8.65], [1.292, 0.881, 11.53], [9.287, 0.125, 10.724], [6.523, 4.466, 6.158], [3.907, 4.44, 6.021], [3.986, 0.092, 6.267], [8.577, 9.286, 10.154], [1.427, 7.761, 6.192], [8.323, 10.082, 7.223], [5.025, 4.052, 12.65], [0.962, 7.162, 17.269], [5.176, 6.732, 6.259], [1.083, 5.178, 8.845], [6.45, 5.825, 8.377], [5.37, 0.556, 8.406], [7.347, 1.581, 21.336], [2.169, 7.938, 20.998], [7.39, 4.211, 23.737], [9.0, 9.392, 18.011], [5.777, 9.315, 20.047], [4.216, 3.235, 15.181], [7.391, 7.992, 25.116], [0.395, 6.745, 23.535], [3.89, 4.216, 23.747], [5.641, 5.327, 24.02], [3.889, 7.994, 25.122], [7.347, 0.261, 19.684], [5.641, 0.083, 24.029], [0.39, 4.215, 23.746], [9.14, 1.446, 25.509], [2.124, 0.566, 21.87], [2.139, 1.45, 25.516], [3.89, 2.746, 25.14], [5.641, 1.448, 25.506], [0.559, 6.636, 21.372], [7.288, 6.657, 21.369], [10.246, 0.51, 19.708], [2.141, 9.143, 25.553], [2.14, 3.895, 25.559], [4.808, 6.079, 17.204], [9.283, 1.295, 14.86], [9.137, 3.891, 25.558], [0.393, 9.469, 23.736], [3.883, 1.497, 23.553], [5.733, 0.2, 21.816], [2.139, 6.7, 25.5], [5.72, 2.743, 21.745], [7.389, 1.493, 23.551], [1.488, 3.123, 15.215], [8.739, 4.627, 18.249], [6.994, 5.418, 19.935], [9.178, 5.917, 21.814], [5.515, 4.152, 20.29], [2.171, 5.532, 21.958], [3.878, 6.745, 23.536], [3.528, 0.029, 17.898], [0.392, 7.993, 25.121], [5.642, 9.139, 25.548], [2.14, 0.089, 24.034], [7.39, 9.466, 23.73], [6.751, 2.717, 19.359], [3.746, 2.869, 20.091], [3.889, 9.47, 23.736], [2.162, 4.169, 19.623], [0.39, 2.746, 25.141], [3.981, 1.42, 21.418], [9.142, 6.696, 25.488], [0.36, 1.49, 21.459], [9.14, 5.326, 24.02], [2.14, 5.333, 24.025], [2.015, 7.941, 18.847], [1.698, 9.828, 18.492], [5.644, 3.892, 25.559], [8.05, 4.254, 12.428], [9.02, 2.753, 20.746], [5.639, 6.698, 25.487], [0.392, 1.498, 23.554], [7.39, 2.744, 25.137], [7.852, 8.54, 20.679], [1.132, 5.923, 19.572], [9.139, 9.136, 25.546], [4.056, 7.958, 19.319], [6.445, 1.307, 17.829], [9.142, 0.083, 24.029], [5.538, 7.931, 21.485], [7.389, 6.739, 23.532], [3.841, 6.815, 21.335], [5.55, 5.454, 21.954], [6.797, 1.187, 15.904], [9.146, 3.126, 18.86], [6.437, 7.784, 18.621], [0.23, 5.963, 14.631], [3.875, 5.373, 19.911], [0.409, 3.085, 18.633], [10.373, 7.281, 15.826], [4.522, 1.837, 17.512], [6.656, 3.541, 13.327], [1.269, 3.131, 21.059], [9.05, 0.372, 21.916], [8.622, 1.83, 17.699], [5.858, 8.243, 15.728], [2.952, 2.839, 16.239], [0.021, 0.442, 16.644], [2.352, 1.029, 16.511], [3.462, 8.6, 17.075], [5.546, 9.99, 17.934], [0.124, 8.989, 15.337], [0.244, 4.014, 13.343], [6.901, 4.179, 14.84], [8.759, 7.108, 16.283], [5.143, 7.714, 17.399], [2.741, 3.965, 17.613], [10.35, 8.253, 20.106], [9.15, 9.554, 19.717], [4.114, 0.127, 19.889], [9.853, 2.506, 11.936]]}, "structure_after_r2SCAN": {"cell_angstrom": [10.5, 10.5, 31.0], "elements": "O O Si Si Si Si O Si O O O Si O O O O O O O O Si Si Si Si O O O O O O O Si O O O O O O Si O Si O O O Si Si Si Si O O Si Si Si O O O Si O O O O O O Si Si Si O O O O O O Hf O O O Hf O Hf O O Hf Hf O Hf O O O O Hf O Hf Hf O O O O O O O O O O O O O O O O Hf O O Hf Hf O Hf O O O O Hf Hf Hf O Hf Hf Hf Hf O O O O O O Hf O O O O Hf Hf O O Hf O O Mo O O O O Mo O Mo O O O O Mo La O O O O La O O Mo O O Mo O O", "tags": "01000011111001110101001001000010001001101101101111101111101100010011000011211122222122212221112211222121211111121222211212121221121122211211212111111111111111111111111111111", "positions_angstrom": [[1.488, 1.186, 7.24], [3.432, 1.494, 10.025], [5.208, 3.607, 6.584], [2.001, 6.512, 8.805], [0.108, 1.765, 7.935], [2.524, 10.424, 7.014], [9.711, 5.38, 11.487], [7.528, 0.758, 14.495], [2.725, 3.372, 11.716], [3.52, 0.867, 12.526], [7.345, 6.255, 10.972], [10.142, 4.735, 8.234], [2.964, 9.984, 8.533], [9.614, 7.862, 10.288], [4.644, 9.812, 10.723], [7.468, 9.649, 14.199], [0.076, 7.246, 5.441], [6.252, 7.482, 13.117], [6.92, 10.474, 6.453], [5.018, 9.686, 13.544], [5.449, 0.636, 6.787], [6.545, 5.991, 6.726], [3.77, 4.634, 11.699], [3.738, 6.014, 6.449], [5.057, 3.62, 8.201], [6.772, 3.988, 10.237], [7.717, 6.801, 5.97], [5.443, 2.107, 6.107], [2.614, 6.814, 5.617], [1.752, 9.341, 6.082], [2.353, 7.214, 10.187], [5.653, 4.68, 9.264], [9.348, 0.839, 7.425], [1.266, 7.563, 7.809], [7.337, 8.875, 11.1], [9.539, 5.99, 7.414], [3.376, 6.123, 8.034], [3.027, 8.634, 12.333], [8.175, 4.816, 10.744], [9.103, 8.836, 6.556], [4.074, 9.863, 12.267], [0.271, 1.818, 9.499], [10.342, 3.314, 7.454], [6.796, 1.671, 13.26], [2.36, 7.29, 11.793], [9.23, 7.217, 6.37], [2.699, 1.752, 11.444], [6.128, 8.71, 14.185], [4.408, 5.033, 10.28], [9.016, 4.464, 9.37], [10.247, 1.316, 10.93], [4.172, 0.146, 9.412], [9.918, 6.984, 11.666], [3.054, 5.926, 12.34], [8.815, 7.482, 12.75], [0.847, 7.318, 12.294], [7.378, 7.511, 11.978], [7.96, 9.428, 8.65], [1.193, 1.208, 11.712], [9.46, -0.072, 10.689], [6.523, 4.466, 6.158], [3.907, 4.44, 6.021], [3.986, 0.092, 6.267], [8.608, 9.175, 10.128], [1.427, 7.761, 6.192], [8.323, 10.082, 7.223], [4.968, 4.194, 12.718], [0.638, 6.856, 17.042], [5.176, 6.732, 6.259], [1.083, 5.178, 8.845], [6.45, 5.825, 8.377], [5.37, 0.556, 8.406], [6.963, 1.32, 21.117], [1.786, 7.646, 20.764], [6.992, 3.939, 23.504], [8.604, 9.143, 17.837], [5.406, 9.048, 19.84], [4.061, 3.036, 15.056], [6.993, 7.72, 24.883], [-0.002, 6.473, 23.302], [3.493, 3.945, 23.514], [5.243, 5.056, 23.787], [3.491, 7.723, 24.889], [6.98, 0.004, 19.481], [5.243, -0.189, 23.796], [-0.007, 3.944, 23.513], [8.742, 1.174, 25.276], [1.743, 0.283, 21.638], [1.742, 1.179, 25.283], [3.492, 2.475, 24.907], [5.243, 1.176, 25.273], [0.159, 6.349, 21.137], [6.898, 6.385, 21.13], [9.918, 0.241, 19.468], [1.743, 8.871, 25.32], [1.743, 3.623, 25.326], [4.566, 5.834, 16.91], [9.027, 1.312, 14.684], [8.739, 3.619, 25.325], [-0.004, 9.198, 23.503], [3.485, 1.226, 23.32], [5.348, -0.062, 21.596], [1.741, 6.429, 25.267], [5.333, 2.476, 21.504], [6.991, 1.221, 23.318], [1.342, 2.82, 15.032], [8.397, 4.361, 18.062], [6.599, 5.15, 19.697], [8.78, 5.639, 21.587], [5.127, 3.89, 20.045], [1.779, 5.252, 21.718], [3.481, 6.474, 23.303], [3.198, -0.29, 17.659], [-0.005, 7.721, 24.888], [5.245, 8.867, 25.315], [1.743, -0.183, 23.801], [6.993, 9.194, 23.497], [6.387, 2.459, 19.129], [3.356, 2.602, 19.864], [3.491, 9.198, 23.503], [1.783, 3.895, 19.407], [-0.008, 2.474, 24.908], [3.596, 1.149, 21.183], [8.744, 6.424, 25.255], [-0.006, 1.204, 21.231], [8.743, 5.055, 23.787], [1.742, 5.061, 23.792], [1.655, 7.629, 18.63], [1.352, 9.506, 18.221], [5.246, 3.621, 25.326], [7.846, 4.217, 12.487], [8.65, 2.474, 20.526], [5.241, 6.427, 25.254], [-0.006, 1.226, 23.321], [6.993, 2.472, 24.904], [7.48, 8.274, 20.49], [0.73, 5.638, 19.344], [8.741, 8.864, 25.313], [3.688, 7.719, 19.066], [6.139, 1.036, 17.637], [8.744, -0.189, 23.796], [5.146, 7.661, 21.265], [6.991, 6.468, 23.299], [3.46, 6.538, 21.118], [5.156, 5.175, 21.717], [6.529, 0.985, 15.725], [8.822, 2.858, 18.654], [6.082, 7.515, 18.469], [-0.087, 5.692, 14.467], [3.486, 5.126, 19.672], [0.085, 2.814, 18.382], [10.049, 7.035, 15.61], [4.203, 1.555, 17.29], [6.496, 3.467, 13.38], [0.878, 2.852, 20.838], [8.666, 0.082, 21.668], [8.301, 1.548, 17.516], [5.721, 8.068, 15.595], [2.793, 2.577, 16.087], [-0.246, 0.205, 16.493], [2.055, 0.771, 16.339], [3.195, 8.33, 16.775], [5.23, 9.726, 17.735], [-0.195, 8.771, 15.196], [-0.267, 3.549, 13.503], [6.835, 3.921, 14.949], [8.441, 6.84, 16.088], [4.858, 7.468, 17.166], [2.477, 3.72, 17.422], [9.984, 7.985, 19.89], [8.782, 9.293, 19.537], [3.745, -0.137, 19.661], [9.431, 2.413, 11.72]]}, "run_times": ["melt and quench of 2 cells with the learned potential PET-MAD, 64 runs (173 atoms): 2,351 to 5,609 s each on 4 vCPUs (AMD EPYC, Intel Xeon).", "r²SCAN relaxation, 127 runs (173 atoms): 161 to 933 s each on 16 vCPUs (AMD EPYC, Intel Xeon).", "HSE06 single point, 4 runs (173 atoms): 524 to 1,061 s each on 16 vCPUs (AMD EPYC, Intel Xeon)."]}